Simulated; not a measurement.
{"formula": "Nb2NiSe2S4", "space_group": "C2/m", "property": "Seebeck coefficient against doping and temperature", "of": {"carriers": "holes"}, "method": {"name": "Boltzmann equation at a constant relaxation time, on HSE06's bands with spin–orbit coupling, as our own script fitted them to its levels and r²SCAN's", "program": "The DFT code and BoltzTraP2 26.3.1", "known_error": "In our tests on five undoped semimetals at 300 K, it had the wrong sign in two, and missed the measured coefficients by 8 to 79 μV/K, while it gave another, Fe₂VAl, a false gap of about 1 eV. In later tests with the DFT code on ScAs and WSi₂, whose bands overlap by over 1 eV, it had the right signs, and missed their small coefficients by up to 7 μV/K. Our only test on a doped crystal whose bands overlap by over 0.1 eV in r²SCAN was Cu₃SbSe₄, which is really a semiconductor, and there it missed measured coefficients by up to 370 μV/K. Our checks add no k-points between the lines that a note describes, so a value can occasionally be off by several times what they show, above all where many bands cross near an edge, as in a supercell."}, "notes": ["Each mass is that of one parabolic band with as many holes and the same conductivity or Seebeck coefficient. Those are of the holes alone, and count the undoped crystal's own among them.", "While one sign of carrier conducts, the coefficient depends on how the relaxation time changes with energy, and not on its length. The second set of values has scattering in proportion to the density of states, which in doped crystals missed measurements by more, nearly always falling short, and sometimes had the wrong sign. Among undoped semimetals it had the measured sign in CoSi, NbP, NbAs, TaAs and ScAs, but on r²SCAN's bands not in Fe₂VAl.", "Doping only moves the Fermi level in the static crystal's bands, which is crude at 10²¹ per cm³. Phonon drag and polarons are left out, and whether the crystal can be so doped or so heated isn't calculated."], "caution": "Some of these results are doubtful; see the notes after them.", "values": {"net_doping_per_cm3": [1e+18, 1e+19, 1e+20, 1e+21], "seebeck_coefficient_microvolt_per_K": {"300 K": [-5, -5, -5, 4], "600 K": [-6, -6, -6, 2], "900 K": [-6, -6, -6, -1]}, "seebeck_coefficient_with_scattering_by_density_of_states_microvolt_per_K": {"300 K": [3, 3, 11, 33], "600 K": [40, 41, 48, 40], "900 K": [52, 52, 56, 34]}, "seebeck_coefficient_by_axis_microvolt_per_K": {"best conducting": {"300 K": [-6, -6, -6, 5], "600 K": [-6, -6, -6, 3], "900 K": [-6, -6, -6, -1]}, "second": {"300 K": [2, 2, 0, -3], "600 K": [1, 1, -1, -4], "900 K": [-3, -3, -3, -1]}, "third": {"300 K": [null, null, null, null], "600 K": [null, null, null, null], "900 K": [null, null, null, null]}}, "conductivity_over_relaxation_time_1e18_per_ohm_m_s": {"300 K": [83, 83, 82, 78], "600 K": [82, 82, 82, 79], "900 K": [82, 82, 82, 80]}, "conductivity_over_relaxation_time_by_axis_1e18_per_ohm_m_s": {"best conducting": {"300 K": [220, 220, 220, 210], "600 K": [220, 220, 220, 210], "900 K": [220, 220, 220, 210]}, "second": {"300 K": [30, 30, 30, 26], "600 K": [29, 29, 29, 26], "900 K": [28, 28, 28, 27]}, "third": {"300 K": [null, null, null, null], "600 K": [null, null, null, null], "900 K": [null, null, null, null]}}, "undoped_seebeck_coefficient_microvolt_per_K": {"300 K": -5, "600 K": -6, "900 K": -6}, "undoped_seebeck_coefficient_with_scattering_by_density_of_states_microvolt_per_K": {"300 K": 3, "600 K": 40, "900 K": 52}, "undoped_seebeck_coefficient_by_axis_microvolt_per_K": {"best conducting": {"300 K": -6, "600 K": -6, "900 K": -6}, "second": {"300 K": 2, "600 K": 1, "900 K": -3}, "third": {"300 K": null, "600 K": null, "900 K": null}}, "undoped_conductivity_over_relaxation_time_1e18_per_ohm_m_s": {"300 K": 83, "600 K": 82, "900 K": 82}, "undoped_conductivity_over_relaxation_time_by_axis_1e18_per_ohm_m_s": {"best conducting": {"300 K": 220, "600 K": 220, "900 K": 220}, "second": {"300 K": 30, "600 K": 29, "900 K": 28}, "third": {"300 K": null, "600 K": null, "900 K": null}}, "undoped_carriers_of_each_sign_per_cm3": {"300 K": 6.4e+20, "600 K": 6.6e+20, "900 K": 6.8e+20}, "fermi_level_below_the_valence_band_top_eV": {"300 K": [0.43, 0.43, 0.45, 0.59], "600 K": [0.44, 0.44, 0.45, 0.61], "900 K": [0.44, 0.44, 0.46, 0.63]}, "conductivity_mass_in_electron_masses": {"300 K": [0.31, 0.31, 0.32, 0.37], "600 K": [0.32, 0.32, 0.32, 0.39], "900 K": [0.34, 0.34, 0.34, 0.42]}, "seebeck_mass_in_electron_masses": {"300 K": [0.47, 0.47, 0.47, 0.26], "600 K": [0.43, 0.43, 0.42, 0.22], "900 K": [0.4, 0.4, 0.39, 0.2]}, "highest_power_factor_over_relaxation_time_1e10_W_per_m_K2_s": {"300 K": 0.098, "600 K": null}, "doping_at_that_power_factor_per_cm3": {"300 K": 1e+21, "600 K": null}, "seebeck_coefficient_at_that_power_factor_microvolt_per_K": {"300 K": 4, "600 K": null}, "overlap_of_these_bands_eV": 0.56}, "structure": {"cell": {"a": 12.18, "b": 3.317, "c": 9.865, "beta": 116.62}, "sites": [["Ni", "2a", 0, 0, 0], ["Nb", "4i", 0.3204, 0, 0.7107], ["Se", "4i", 0.0024, 0, 0.7663], ["S", "4i", 0.1997, 0, 0.116], ["S", "4i", 0.335, 0, 0.4555]], "relaxed_in": "r²SCAN+rVV10", "starting_structure": "a calculated one from the Open Quantum Materials Database"}, "ground_state": {"method": "r²SCAN+rVV10", "program": "dft", "energy_above_hull_meV_per_atom": 30, "magnetic_order": "none"}, "notes_on_the_results": {"notes": ["The bands are r²SCAN's, corrected by a fit to HSE06's own levels at 66 k-points. Near the edges the fit misses a point that is left out of it by about 28 meV, on average.", "The bands have an overlap of 0.56 eV. A narrow gap or an overlap can change much with the method, and these results with it. HSE06 was made self-consistent on a thin k-mesh, which can widen a narrow gap by about 0.05 eV.", "Within 0.3 eV of their top, the valence bands have maxima at the zone-boundary point k = (0, 0, 0.5) (one valley). Here k is in the reciprocal axes of the conventional cell. Valleys with a barrier of under 15 meV between them count as one. Where two bands cross, the interpolation can make the crossing look like a valley.", "The sums count the calculated bands' states within 1.2 eV of the band edges, with BoltzTraP2's limit on the Fermi function's argument (fd._FD_XMAX) set to 60. For the second set, our script finds the mean squared velocity at each energy in bins of 0.005 meV, on up to eight randomly shifted k-meshes.", "BoltzTraP2 interpolated the bands from 1,131 k-points that symmetry leaves distinct, and misses further points in and around the overlap by about 8 meV. The crystal's lattice planes lie up to 8.8 Å apart, so each k-point near a band edge was put on a line of 12 across the zone, at right angles to those planes. As a check, the sums were repeated with lines of half as many, and with a Fourier series that is smoother from one line to the next, and on a coarser mesh of the interpolated bands, each time with other random shifts. That changes the given tables of Seebeck coefficients and conductivities by 5% or less, with a coefficient's size taken as at least 86 μV/K and at most 500. Any that it changes by over 5%, or doesn't give, is null, as is an axis's coefficient wherever its conductivity is. So is any mass or power factor that rests on one, or itself changes by over 10%, or whose best doping isn't settled. The values along an axis are null wherever it conducts under 2% as well as the best, since the fit's errors of a few meV can exceed the bands' own dispersion along it.", "If the real crystal has a gap, even HSE06 may leave it too narrow or closed, since the structure was relaxed without one, which can move the bonds that set it.", "The undoped crystal's own electrons and holes change the coefficient by 10 μV/K or more up to 10²⁰ per cm³ at 300 K, up to 10²¹ at 600 K and up to 10²¹ at 900 K, and the second set's often at heavier doping and lower temperature too. Those values, of which some even have their sign reversed, hang on the overlap, and on giving electrons and holes the same relaxation time.", "The undoped values hang on the overlap, and the coefficient above all on the assumption that electrons and holes have the same relaxation time. At 300, 600 and 900 K the two sets disagree even in its sign, so the bands alone don't settle it.", "The values without an axis are for grains of all orientations side by side. In so low a symmetry the axes are the conductivity's principal ones, which are found anew at each doping and temperature. It can conduct under 5% as well along the third as it does at best, so the coefficient there is of little use, and a few carriers of the other sign can set it.", "The highest power factor is sought among the dopings of 10¹⁷ to 10²¹ per cm³ that give the coefficient the carriers' own sign, and leave the Fermi level within 0.5 eV of the overlap. At 300 K it is still rising at one of those limits. At 900 K there is no such doping. At 300 K its coefficient is under 100 μV/K in size, so the carriers' own conduction of heat would leave a poor thermoelectric."]}, "run_times": {"this_property": ["r²SCAN single point (9 atoms, 54 k-points): 13 s on 4 vCPUs (Intel Xeon).", "r²SCAN single point (9 atoms, 480 k-points): 11 s on 16 vCPUs (AMD EPYC).", "r²SCAN single point with band energies, 3 runs (9 atoms, 288 k-points): from 7 s (bands at 83 k-points) to 24 s (bands at 1,216 k-points) on 16 vCPUs (AMD EPYC), summing to 43 s.", "r²SCAN single point with band energies (9 atoms, 288 k-points, bands at 30 k-points): 29 s on 4 vCPUs (Intel Xeon).", "r²SCAN+SOC single point with band energies, 10 runs (9 atoms, 400 k-points): from 20 s (bands at 5 k-points) to 38 s (bands at 96 k-points) on 16 vCPUs (AMD EPYC), summing to 5.0 min.", "Gaussian-process model of a hybrid's correction to the bands, 5 runs: 1 to 2 s each on 4 vCPUs (Intel Xeon), summing to 6 s.", "HSE06+SOC single point with band energies, 4 runs (9 atoms, 30 k-points, light settings): from 87 s to 1.7 min (both of those: bands at 12 k-points) on 16 vCPUs (AMD EPYC), summing to 6.5 min.", "r²SCAN+SOC single point with band energies, 4 runs (9 atoms, 400 k-points): from 59 s to 2.4 min (both of those: bands at 139 k-points) on 16 vCPUs (Intel Xeon), summing to 6.2 min.", "BoltzTraP2, band interpolation and Boltzmann transport, 4 runs (9 atoms, 7 bands): from 37 s to 77 s (both of those: 1,131 irreducible k-points) on 4 vCPUs (AMD EPYC), summing to 4.2 min.", "BoltzTraP2, band interpolation and search for valleys (9 atoms, 7 bands, 582 irreducible k-points): 32 s on 4 vCPUs (AMD EPYC).", "Together these used 5.3 vCPU-hours."]}}